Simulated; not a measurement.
{"formula": "CaZn2", "space_group": "P6/mmm", "property": "the elastic constants, and the bulk, shear and Young's moduli", "method": {"name": "small strains, starting from the crystal as relaxed in vdW-DF2", "program": "VASP 6.6.1", "run_in": "vdW-DF2", "as_run": ["VASP strained the relaxed crystal, in vdW-DF2."], "by_quantity": ["bulk modulus: vdW-DF2, Hill's mean"], "in_general": "The cell is strained slightly along each independent direction, its atoms are relaxed, and the elastic constants are read from the stresses, in the ground state's own method and magnetic order. The moduli are Hill's means for a dense polycrystal at 0 K. They say how a perfect crystal gives at first, and nothing of when it yields or breaks. Our DFT code, VASP or ABINIT gives the forces and stresses, and our own scripts fit the constants to them. Outside our DFT code they also relax the atoms, and they correct VASP's stress for its cutoff."}, "notes": ["VASP strained the relaxed crystal, in vdW-DF2."], "values": {"bulk_modulus_in_GPa": 35, "shear_modulus_in_GPa": 15, "Young's_modulus_in_GPa": 40}, "structure": {"cell": {"a": 4.601, "c": 3.847}, "sites": [["Ca", "1a", 0, 0, 0], ["Zn", "2d", "1/3", "2/3", 0.5]], "relaxed_in": "vdW-DF2", "starting_structure": "a calculated one from the Materials Project"}, "notes_on_the_results": {"notes": ["Elastic constants in GPa (atoms relaxed under strains of about 2%, x along a and y in the plane of a and b): C₁₁ = 62.9, C₁₂ = 33.4, C₁₃ = 24.0, C₃₃ = 38.6, C₄₄ = 17.3.", "A polycrystal, by Hill's mean: bulk modulus 34.7 GPa, shear modulus 15.1 GPa, Young's modulus 39.6 GPa, Poisson's ratio 0.31."]}, "run_times": {"this_calculation": ["The learned potential PET-OMat, finite-difference Hessian to precondition DFT's relaxation, 6 runs (3 atoms): 9 to 10 s each on 4 vCPUs, summing to 58 s.", "VASP, vdW-DF2 relaxation in a fixed cell for the elastic constants, 6 runs (3 atoms, 4,864 k-points): from 4.8 min (2 steps) to 12 min (3 steps) on 16 vCPUs, summing to 58 min.", "Together these used 16 vCPU-hours."]}}